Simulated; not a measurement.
{"formula": "CsMnCr(CN)6", "space_group": "F-43m", "property": "lattice thermal conductivity", "of": {"temperature_K": 300}, "method": {"name": "harmonic phonons by finite displacements in r²SCAN", "program": "Our DFT code for the forces and phonopy 4.13 for the interpolation, with our own scripts for the force constants and sums", "known_error": "In our tests of r²SCAN, 11 of 136 crystals with a measured structure had an imaginary mode, and in 7 crystals whose lowest mode was at 20i to 73i cm⁻¹, VASP's lay within 9 cm⁻¹ of it."}, "notes": ["The remaining notes are on the crystal's structure and ground state.", "r²SCAN can choose the wrong magnetic order, or give one to a crystal that really has none."], "caution": "Some of these results are doubtful; see the notes after them.", "structure": {"cell": {"a": 10.797}, "sites": [["Cs", "4a", 0, 0, 0], ["Mn", "4c", 0.25, 0.25, 0.25], ["Cr", "4d", 0.75, 0.75, 0.75], ["C", "24g", 0.5609, 0.25, 0.25], ["N", "24g", 0.0466, 0.25, 0.25]], "relaxed_in": "r²SCAN", "starting_structure": "a calculated one from the Materials Project"}, "values": {"conductivity_W_per_m_K": null}, "ground_state": {"method": "r²SCAN", "program": "our DFT code", "energy_above_hull_meV_per_atom": 244, "magnetic_order": "ferrimagnetic"}, "notes_on_the_results": {"notes": ["No conductivity was calculated, since the Boltzmann equation needs every phonon to be real.", "There are imaginary modes at 2 of the 3 wavevectors that were calculated. The lowest calculated mode is 31i cm⁻¹ at Γ. It has 76% of its kinetic energy on N and 24% on C. N moves furthest. So the crystal would distort at 0 K, unless zero-point motion prevents it. Heat can make such a structure stable, which harmonic phonons can't show.", "The remaining notes are on the crystal's structure and ground state.", "Without a U, the gap in r²SCAN of a compound with moments on an open d shell can be several times too narrow."]}, "run_times": {"this_property": ["Our DFT code, r²SCAN single point (15 atoms, 4×4×4 k-mesh, spin-polarised): 34 s on 4 vCPUs (Intel Xeon).", "Our DFT code, r²SCAN single point, 25 runs (spin-polarised): from 13 s (15 atoms, 4×4×4 k-mesh) to 1.8 min (30 atoms, 32 k-points) on 16 vCPUs, summing to 16 min.", "Our DFT code, PBEsol+U single point (15 atoms, 3×3×3 k-mesh, spin-polarised): 11 s on 4 vCPUs (Intel Xeon).", "Our DFT code, PBEsol+U relaxation (15 atoms, 3×3×3 k-mesh, spin-polarised, 6 steps): 22 s on 4 vCPUs (Intel Xeon).", "Our DFT code, PBEsol+U relaxation (15 atoms, 5×5×5 k-mesh, spin-polarised, 2 steps): 7 s on 16 vCPUs (Intel Xeon).", "Our DFT code, PBEsol+U single point with band energies, 2 runs (15 atoms, 5×5×5 k-mesh, spin-polarised): 15 s (bands at 5 k-points) and 32 s (bands at 23 k-points) on 4 vCPUs (Intel Xeon).", "Our DFT code, PBEsol+U DFPT permittivity and Born charges with their ground state (15 atoms, 4×4×4 k-mesh, further k-points of its own for the field's response, spin-polarised): 30 s on 16 vCPUs (Intel Xeon).", "phonopy, phonon spectrum and thermal properties from given force constants (15 atoms): 4 s on 4 vCPUs (Intel Xeon).", "phonopy, phonon density of states from given force constants (15 atoms): 2 s on 4 vCPUs (Intel Xeon).", "Together these used 4.5 vCPU-hours."]}}